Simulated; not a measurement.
{"formula": "AgAuF2", "space_group": "R-3m", "property": "electric field gradients and quadrupole couplings", "method": {"name": "r²SCAN", "program": "dft", "known_error": "These runs use's own PAW data, which differ from the ground state's."}, "notes": ["The gradients are for atoms at rest. Vzz is the tensor's principal value of largest size. A coupling is the size of eQVzz/h, for the isotope's tabulated quadrupole moment Q (Stone, IAEA, INDC(NDS)-0833, 2021).", "Spin–orbit coupling is left out, which can move the gradients at and beside Au. In our tests it moved some heavy elements' by next to nothing, and Bi's in Bi₂Se₃ by over half.", "The remaining notes are on the crystal's structure and ground state.", "r²SCAN puts Cu's and Ag's filled d levels too high, so such a compound's gap is typically 1 to 2 eV too narrow, and can close."], "caution": "Some of these results are doubtful; see the notes after them.", "structure": {"cell": {"a": 3.096, "c": 22.2}, "sites": [["Ag", "3a", 0, 0, 0], ["Au", "3b", 0, 0, 0.5], ["F", "6c", 0, 0, 0.4073]], "relaxed_in": "r²SCAN", "starting_structure": "a calculated one from the Alexandria database"}, "values": {"sites": {"Ag": {"Vzz_1e21_V_per_m2": -6.17, "asymmetry": 0.0}, "Au": {"Vzz_1e21_V_per_m2": -9.24, "asymmetry": 0.0, "Vzz_axis": "along c (towards a neighbouring F)", "isotope": "197Au", "quadrupole_coupling_size_MHz": 122, "highest_NQR_line_MHz": 61.1}, "F": {"Vzz_1e21_V_per_m2": 15.1, "asymmetry": 0.0}}}, "ground_state": {"method": "r²SCAN", "program": "dft", "energy_above_hull_meV_per_atom": 99, "magnetic_order": "none"}, "notes_on_the_results": {"notes": ["By Löwdin's projections in the DFT code, Au's d orbitals hold 9.58 electrons, and dxy + dx²−y² − (dxz + dyz)/2 − dz² is +0.33, with z along the axis of Vzz. These counts move charge from anions to cations, so they compare only between sites with like neighbours, and to about 0.03 electron. A positive imbalance makes Vzz more positive, but uneven p orbitals, which aren't counted, often outweigh it.", "The gradient at Au is less sure than the known error says. Those of linear gold(I) were 11 to 38% too small, and those of square-planar gold(III) up to 1.9 mm/s off, most of all where the measured one is near zero.", "At Ag and F, a coarser mesh of k-points may change the gradient by up to a quarter, or by 0.04 × 10²¹ V/m² where it is small."]}, "run_times": {"this_property": ["r²SCAN single point with electric field gradients (4 atoms, 21,296 k-points): 2.8 min on 4 vCPUs (Intel Xeon).", "r²SCAN single point with electric field gradients on a coarser k-mesh as a check (4 atoms, 8,000 k-points): 22 s on 4 vCPUs (Intel Xeon).", "r²SCAN single point (4 atoms, 3,969 k-points): 15 s on 4 vCPUs (AMD EPYC).", "Together these used 14 vCPU-minutes."]}}